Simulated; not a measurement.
{"formula": "BaAuAl6", "space_group": "P4/mmm", "property": "optical response and colour of a metal", "method": {"name": "r²SCAN", "program": "dft", "known_error": "In our tests on 21 metals, its reflectance near 633 nm missed the measured one by 4 percentage points in the median, but by 19 to 28 in copper, TiN and AuAl₂, and in an earlier test by 38 in VN."}, "notes": ["The spectrum is that of independent particles, without local fields or spin–orbit coupling. The free electrons' damping isn't calculated, but taken as 0.1 eV. The transitions between bands are smeared by 0.1 eV, and their lifetimes, which would smooth peaks and dips, are left out.", "A reflectance is a flat surface's at normal incidence, and the colour is that of its mirror reflection in daylight. They and ε are means over polarisations. The film is free-standing and has that mean ε, and the sunlight is AM1.5G. The sphere is far smaller than the wavelength, and a value for a range is a mean over photon energy. The dip is the lowest clear local minimum from 390 to 750 nm, and its place is only rough.", "The lowest plasmon is taken as the first energy at which ε₁ rises through zero with an ε₂ under 2, or under 5 if that zero is sharp. The strongest peak of energy loss can lie far higher. Over 8 eV ε₁ often grazes zero, so the plasmon can be many eV wide, and another zero could have counted. Its energy hasn't been tested against measurement."], "structure": {"cell": {"a": 4.458, "c": 8.521}, "sites": [["Ba", "1a", 0, 0, 0], ["Au", "1b", 0, 0, 0.5], ["Al", "2h", 0.5, 0.5, 0.1559], ["Al", "4i", 0, 0.5, 0.3327]], "relaxed_in": "r²SCAN", "starting_structure": "a calculated one from the Open Quantum Materials Database"}, "values": {"unscreened_plasma_energy_of_free_electrons_eV": 4.27, "least_unscreened_plasma_energy_over_polarisations_eV": 3.41, "polarisation_of_plasmon_and_onset": "across c", "lowest_plasmon_eV": 12.61, "interband_onset_eV": null, "reflectance_percent": {"450 nm": 58, "550 nm": 53, "633 nm": 50, "650 nm": 49}, "permittivity_at_633_nm": {"ε1": 8.6, "ε2": 22}, "dip_in_reflectance": {"wavelength_nm": 700, "reflectance_percent": 47}, "interband_ε2": {"0.5 eV": 43, "0.75 eV": 36, "1 eV": 32, "1.25 eV": 26, "1.5 eV": 19, "2 eV": 22, "3 eV": 22, "5 eV": 4.4}, "colour_CIELAB": {"L*": 78, "a*": 1, "b*": -5, "C*": 5}, "sunlight_absorbed_by_an_opaque_piece_percent": 42, "daylight_through_a_10_nm_film_percent": 19, "width_of_hyperbolic_range_eV": 0.0, "absorption_of_a_small_sphere_in_water_um2_per_um3": {"400 to 700 nm": 10, "700 to 1350 nm": 5.8}, "mean_interband_ε2_from_800_to_2500_nm": 31}, "ground_state": {"method": "r²SCAN", "program": "dft", "energy_above_hull_meV_per_atom": 8, "magnetic_order": "none"}, "notes_on_the_results": {"notes": ["The free electrons' plasma energy is 4.27 eV (4.6 across c and 3.4 along c). The plasmon is given for light polarised across c, where the crystal conducts best. That polarisation's ε₁ first rises through zero at 1.63 eV, but with an ε₂ of 16 that is too damped to count as a plasmon. The lowest zero that is sharp, or has little loss, is the plasmon at 12.61 eV.", "Up to 8 eV, the mean ε₂ of the transitions between bands has a local peak of 26 at 2.6 eV. For light polarised across c, the ε₂ of the transitions between bands is already over 1 at 0.3 eV, the lowest energy that is looked at, so no onset is given. A clear window, in which it stays under 1 just above the plasmon, is looked for only where the plasmon lies under 5 eV.", "Between 0.5 and 5 eV, a small sphere of it in water absorbs with its most prominent peak at 1.64 eV, where its cross-section for each volume is 9.2 μm² per μm³ and ε is 0.58 + 16i for the polarisation that absorbs most. By 5 eV that cross-section has risen further, to 86. The sphere's plasmon needs ε₁ near −3.5 and a small ε₂.", "From 0.86 eV to 1.62 eV, ε₁ is negative for one polarisation and positive for another, and that is the widest of several such stretches. But to count as hyperbolic it has to be larger in size than ε₂ in both, and no such range is 0.05 eV wide. Within that stretch it comes nearest at 1.20 eV, where ε is −12 + 30i across c and 12 + 23i along c."]}, "run_times": {"this_property": ["r²SCAN single point with independent-particle optics (8 atoms, 384 k-points, 54 empty bands, k·p interpolation between the k-points): 7.2 min on 4 vCPUs (AMD EPYC)."]}}